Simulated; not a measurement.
{"formula": "InZr2S4", "space_group": "P2/m", "property": "orbital make-up of the electronic states", "method": {"name": "r²SCAN+rVV10, with Löwdin's projections of the states", "program": "our DFT code", "known_error": "In our tests on 61 crystals, our DFT code and VASP agreed within 0.05 eV on a centre and 1 point on a share nine times in ten, but another choice of orbitals often changes a share by 10 to 60% of itself, and typically moves a centre by 0.1 eV, or by 0.3 for an early metal's d and 0.7 for a metal's p."}, "notes": ["Our DFT code projects the states on free atoms' orbitals, made orthogonal by Löwdin's method, and our own script averages over energy, so counts and shares are approximate.", "A shell's centre is the mean energy of the middle 80% of its filled states, over all its element's atoms, and its marks are the means around their 10% and 90% points. Its count includes its share of the bonds, so a formally empty shell has one too.", "Energies are from the Fermi level, and states are counted down to −17 eV. A shell may have gaps between its marks, so its centre is a mean and needn't be a level. Weight in a distant band can pull a mark far out, and the centre too.", "Densities of states are of both spins, and are converged to about 5%, except beside narrow peaks and in dips. Those at the Fermi level are averaged over about 0.1 eV, so beside a steep edge they take in its tail.", "The rest of the states lies in shells that aren't named, such as most elements' outer s, or in no orbital, as between the atoms. Most metals' empty p shells aren't projected on, so their neighbours' counts and shares take in part of that weight.", "These states are calculated without spin–orbit coupling, which would split In 5p."], "values": {"filled_shells": {"In 5s": {"electrons_per_atom": 1.8, "centre_eV": -3.83, "lower_mark_eV": -6.5, "upper_mark_eV": -1.7}, "In 5p": {"electrons_per_atom": 1.0, "centre_eV": null, "lower_mark_eV": null, "upper_mark_eV": -1.2}, "Zr 4d": {"electrons_per_atom": 2.7, "centre_eV": null, "lower_mark_eV": null, "upper_mark_eV": -0.8}, "S 3p": {"electrons_per_atom": 4.6, "centre_eV": -3.95, "lower_mark_eV": -5.6, "upper_mark_eV": -2.4}}, "states_at_the_fermi_level_per_eV_per_atom": 0.35, "mean_states_per_eV_per_atom_in_ranges_from_the_fermi_level": {"−1.5 to 0 eV": 0.11, "−0.3 to 0 eV": 0.32, "0 to 0.3 eV": 0.4, "0 to 1.5 eV": 0.52}, "shares_at_the_fermi_level_percent": {"Zr 4d": 68, "S 3p": 16, "In 5p": 10, "In 5s": 1, "the rest": 5}, "states_at_the_fermi_level_per_eV_per_atom_of_its_element": {"In 5s": 0.034, "In 5p": 0.24, "Zr 4d": 0.83, "S 3p": 0.095}}, "structure": {"cell": {"a": 6.279, "b": 3.613, "c": 7.766, "beta": 92.15}, "sites": [["In", "1a", 0, 0, 0], ["Zr", "1c", 0, 0, 0.5], ["Zr", "1h", 0.5, 0.5, 0.5], ["S", "2m", 0.3242, 0, 0.3055], ["S", "2n", 0.1759, 0.5, 0.6957]], "relaxed_in": "r²SCAN+rVV10", "starting_structure": "a calculated one from the Alexandria database"}, "ground_state": {"method": "r²SCAN+rVV10", "program": "our DFT code", "energy_above_hull_meV_per_atom": 43, "magnetic_order": "none"}, "notes_on_the_results": {"notes": ["Part of In 5p lies far down, among the s bands, which pull its lower mark down to −13.7 eV, and can pull its centre too, which comes out at −5.57 eV, so neither is given as a value.", "Part of Zr 4d lies far down, among the s bands, which pull its lower mark down to −10.7 eV, and can pull its centre too, which comes out at −4.32 eV, so neither is given as a value.", "Within 1.5 eV of the Fermi level the density of states, per eV and atom and averaged over about 0.1 eV, is highest (0.69) at +1.45 eV. Unaveraged, it is under 0.002, as in a gap or a very light band, from about −1.08 to −0.83 eV."]}, "run_times": {"this_property": ["Our DFT code, r²SCAN+rVV10 single point with density of states (7 atoms, 300 k-points, 1,782-point k-mesh for the density of states): 25 s on 16 vCPUs (AMD EPYC)."]}}